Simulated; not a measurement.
{"formula": "Li2ZnSnSe4", "space_group": "Pc", "property": "refractive index and optical absorption", "method": {"name": "r²SCAN by independent particles, moved to HSE06's gap, without excitons, local fields, phonons or spin–orbit coupling", "program": "dft", "known_error": "In our tests on 54 crystals with direct gaps over 1.2 eV, it missed the refractive index measured below the gap by 3% on average, while Abbe numbers were about a quarter too high, and absorption near the edge was often only half the measured."}, "notes": ["The onsets share the error of HSE06's gap. In our tests on 150 semiconductors to which it gave 1 to 4 eV, HSE06 missed the measured gap by 0.3 eV on average, and was up to about 1 eV too narrow in ionic ones.", "The remaining notes are on the crystal's structure and ground state.", "The gap in r²SCAN is typically 20 to 30% too narrow, by our tests."], "caution": "Some of these results are doubtful; see the notes after them.", "values": {"refractive_index_at_long_wavelengths": 2.34, "electronic_permittivity": 5.48, "refractive_index_at_589_nm": 2.52, "refractive_index_at_589_nm_by_polarisation": {"perpendicular to the ab plane": 2.5, "along a": 2.53, "along b": 2.54}, "birefringence_at_long_wavelengths": 0.024, "birefringence_at_589_nm": 0.046, "abbe_number": null, "onset_of_direct_absorption_at_1_per_μm_eV": 2.63, "onset_above_band_gap_eV": 0.06, "onset_of_direct_absorption_at_10_per_μm_eV": 3.11, "direct_absorption_at_589_nm_per_μm": 0, "efficiency_of_an_ideal_solar_cell_0.5_μm_thick_by_direct_absorption_percent": 10.0}, "structure": {"cell": {"a": 6.732, "b": 7.068, "c": 10.738, "beta": 128.78}, "sites": [["Li", "2a", 0, 0.1598, 0], ["Li", "2a", 0.2534, 0.335, 0.755], ["Zn", "2a", 0.7475, 0.3249, 0.2509], ["Sn", "2a", 0.4995, 0.1729, 0.5028], ["Se", "2a", 0.1166, 0.1822, 0.4982], ["Se", "2a", 0.382, 0.3277, 0.2515], ["Se", "2a", 0.6275, 0.1673, 0.0086], ["Se", "2a", 0.8689, 0.3455, 0.7507]], "relaxed_in": "r²SCAN", "starting_structure": "a measured one from the Crystallography Open Database"}, "ground_state": {"method": "r²SCAN", "program": "dft", "energy_above_hull_meV_per_atom": 0, "magnetic_order": "none"}, "notes_on_the_results": {"notes": ["Every transition is moved up by 0.51 eV, which makes the least direct gap 2.58 eV, as in HSE06. That is also its band gap.", "The transition across r²SCAN's least direct gap, at Γ, is allowed: its Kane energy 2|p|²/m is 2.16 eV, as a mean over polarisations. Another strong transition lies only 0.09 eV higher, and isn't counted.", "Some polarisation reaches 1 per μm at 2.59 eV, and at 2.69 eV all of them do, a spread of 0.11 eV. The first polarisation lies along b and the last perpendicular to the ab plane, 90° apart.", "Up to 10 eV, the mean ε₂, smoothed, has peaks of 3.7 at 3.8 eV, 8.9 at 5.8 eV and 7.1 at 7.2 eV.", "The mean index rises by 0.2220 from 656 to 486 nm, for an Abbe number of 6.9, which doesn't count, since the crystal absorbs at or near those wavelengths.", "Sunlight (AM1.5G) offers 5.3 mA/cm² above the band gap of 2.58 eV, of which a film 500 nm thick on a mirror, with no reflection at its front, absorbs 4.8. With only the radiative loss of a perfect absorber with that gap, a film's efficiency would be 10.0%.", "Spin–orbit coupling, which is left out, narrows the least direct gap by 0.12 eV, and may move the onsets by as much."]}, "run_times": {"this_property": ["HSE06 single point with band energies (16 atoms, 36 k-points, bands at 7 k-points): 54 s on 16 vCPUs (AMD EPYC).", "r²SCAN single point with independent-particle optics, 2 runs (16 atoms, 48 k-points): 84 s (1 k-point for the optics, 28 empty bands) and 31 min (73 empty bands) on 4 vCPUs (Intel Xeon).", "Together these used 2.4 vCPU-hours."]}}